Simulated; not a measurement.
{"property": "capture of carriers at a defect's level", "host": "SiGe, ordered as zinc blende (the real alloy is random)", "formula": "SiGe", "space_group": "F-43m", "defect": "a vacancy of Si next to an interstitial O", "symbol": "v_Si–O_i", "level": "(-1/-2)", "series": ["Capture at the levels of v_Si–O_i in SiGe, ordered as zinc blende (the real alloy is random)", "Capture at the (-1/-2) level of v_Si in SiGe, ordered as zinc blende (the real alloy is random), alone and with a neighbouring defect", "Capture at the (-1/-2) level of O_i in SiGe, ordered as zinc blende (the real alloy is random), alone and with a neighbouring defect"], "method": "Every value is calculated by DFT, and not measured, in our plane-wave PAW DFT code. Each is under its method's name: the screened hybrid HSE06; DD-r²SCAN, which is r²SCAN with a share of 1/ε∞ = 0.081 of unscreened exact exchange; the middle-range hybrid HISS; or plain r²SCAN, whose gap is too narrow. The cell has 216 sites, on r²SCAN's lattice, with a shifted 2×2×2 k-mesh and smooth cutoffs centred on 510 eV (HSE06 and HISS) and 540 eV (DD-r²SCAN and r²SCAN). The defect's runs and the band edges take large frozen cores for Ge. Each charge's start came from a search of many sites, shapes and spins in r²SCAN and HSE06, on an earlier build. HSE06 relaxed those starts. To find two states that a downhill path joins, one charge's structure is then given the other charge and relaxed. Each method relaxed both states at those spins, and followed each along the line through the minima, with closed shells kept unpolarised. Lower electronic states were searched for at both minima's structures, and not at the other points. The points take a looser SCF tolerance than the default, which moved a test's energy by under 0.2 meV. Where the carrier leaves its orbital on the defect, the difference of the two curves is extended as a straight line. Levels have Kumagai and Oba's correction (Phys. Rev. B 89, 195205), and count from that method's own band edges. Cross-sections follow Alkauskas, Yan and Van de Walle (Phys. Rev. B 90, 075202), on each method's anharmonic curves. All take HSE06's electron–phonon coupling with the bands within 26 meV of the edge, uncorrected for the cell's charge, and a point charge's Sommerfeld factor at HSE06's harmonic mean mass. That analysis is by our own code. There is no spin–orbit coupling, dispersion term, vibrational entropy or narrowing of the gap by vibrations.", "lab_check": {"result": "This kind missed most of the marks that were set before it was compared with measurements. Only its levels passed. The figures are HSE06's, mostly for Si, Ge and GaN, and no gate oxide or silicon nitride was checked.", "levels": "Passed in HSE06 and DD-r²SCAN, and missed in the other two. 55 of 57 were found, and missed by 0.13 eV on average (10% of the gap), and by up to 0.67. DD-r²SCAN's missed by 0.13, HISS's by 0.18 and r²SCAN's by 0.28. Differences within a host missed by 0.14 eV, which is 90% of their mean size, though those over 0.2 eV had the right sign in 93% of pairs. The only three in oxides (Ga₂O₃ and ZnO) were all about 0.4 eV too shallow (34 to 71% of their depth). HSE06's gaps of GaN and AlN are 8% too narrow, and the other hybrids' 5 to 16% too wide. Oxides' gaps may be further off.", "relaxation_energies": "Missed. 20 were too large by 0.17 eV on average (53% of the measured mean), as an offset and not a factor, and the other hybrids' were larger still. In GaN about 0.07 eV of that comes from how the measured ones are defined. Changes within a host were good to 28%, and those over 0.1 eV had the right sign in 96% of pairs. Ten phonon energies were 37% too low, largely as they leave out the ions beyond the cell.", "light": "Missed. All 16 energies were too low, by 0.45 eV on average (17%; DD-r²SCAN's missed by 12% and HISS's by 11%) and by up to 1.3 in ZnO, though changes over 0.2 eV within a host all had the right sign. Ten widths in GaN were within 11% on average, but their order was unreliable.", "cross_sections": "Missed badly. 30 of 44 got a value. The 16 that release under three times their relaxation energy were off by a median factor of 10, and by up to 10⁵. The other 14 were off by a median factor of about 6,000, and by up to 10¹⁰ or more, nearly all too low, as were all 7 at attractive centres.", "barriers": "Missed. The cross-sections' own had a value for only 11, which missed by 0.02 eV on average, or as much as their size. Of the 16 classical barriers on the curves, 8 were under 0.1 eV, and the rest were 0.12 to 2.3 eV. So a high barrier or a small cross-section here doesn't show that the real capture is slow."}, "known_error": "A random sample, of 69 levels of 25 defects, was repeated in HSE06 in a cell about twice as large, at one k-point. In gaps over 2 eV the levels moved by 0.3% of the gap on average, the relaxation energies by 1.5% of their mean and the barriers by 5% of theirs. In narrower gaps those were 1.3%, 7% and 27%, the last mostly in a few cases. Cross-sections typically moved under twofold, but at worst by over 10⁵ (in Ge). By the later, fuller set of those repeats, about one in nine distances between the minima, and one in seven Huang–Rhys factors, moved by 10% or more. Searching 26 crossings in all coordinates changed their barriers by about 20% of their mean, and lowered 5 by over 0.1 eV. In a small cell, VASP's HSE06 repeated 172 sums of the two relaxation energies to 0.3% of their mean in the wider gaps, and to 0.5% in the narrower. In one more it ended in another electronic state, and was 55% higher. A barrier that rests on an extended curve is rough. Searching 61 defects again, with three times the random moves, found a lower state at 7 of their 183 stable charges (4%).", "definitions": "Q is the mass-weighted distance along the straight line from the higher charge's minimum (x = 0) to the lower's (x = 1). A charge's relaxation energy is its energy at the other's structure above its own minimum. Its phonon energy is from the cell's curvature along Q about that minimum, and its Huang–Rhys factor counts the phonons in its relaxation. A barrier on the curves is the least classical energy at which the two states meet, with the carrier at its band's edge. Tunnelling or a crossing off the line can make a real activation energy far lower, and a repulsive centre's field adds to it. Marcus's is (released − λ)²/4λ, for the mean relaxation energy λ, where the two are within twofold. A capture is inverted if it releases more than the final charge's relaxation energy. Light's energies are vertical ones, between the level and that band's edge. They're given where they lie in the gap and both charges keep the carrier on the defect, and don't show that it glows. A width is at half height, for a Gaussian. It takes one vibration along the line for all those in the cell, and so is narrower than they would give wherever soft and stiff ones both take part. A cross-section is for direct capture by many phonons alone, into one final structure, and is the coefficient over √(3kT/m), with the density-of-states mass. It leaves out capture through excited or hydrogen-like states, other vibrations, Auger capture and light, so a real one can be far larger. The carrier is taken to be in its band, though many oxides trap holes by themselves. A host's atom between the sites, with an empty site beside it, has sometimes just swung aside by about 1 Å, with its bonds whole. A small v is a vacancy.", "notes_with_values_in_HSE06_unless_they_name_another_method": ["Some of these results are doubtful; see the notes after them."], "band_gap_eV": {"HSE06": 1.09, "DD-r²SCAN": 1.1, "HISS": 1.35, "r²SCAN": 0.77}, "level_above_valence_band_eV": {"HSE06": 0.86, "DD-r²SCAN": 0.87, "HISS": 1.1, "r²SCAN": 0.69}, "distance_between_the_minima_u½Å": {"HSE06": 2.44, "DD-r²SCAN": 2.33, "HISS": 2.36, "r²SCAN": 2.23}, "longest_move_of_an_atom_Å": {"HSE06": 0.14, "DD-r²SCAN": 0.13, "HISS": 0.14, "r²SCAN": 0.12}, "states": [{"charge": -1, "net_spin_μB": 1, "structure_in_HSE06": "One O lies between the sites, with 1 Si at 1.63 Å and 1 Ge at 1.81 Å. A 4-fold site of Si is empty, 2.28 Å from the O. Of the host's other atoms, these have drawn together: Ge–Ge from 3.92 to 2.72 Å. Of the host's other atoms, these have drawn apart: Ge–Si from 2.40 to 3.27 Å.", "relaxation_energy_eV": {"HSE06": 0.15, "DD-r²SCAN": 0.14, "HISS": 0.17, "r²SCAN": 0.12}, "phonon_energy_meV": {"HSE06": 15, "DD-r²SCAN": 15, "HISS": 16, "r²SCAN": 15}, "Huang_Rhys_factor": {"HSE06": 10.0, "DD-r²SCAN": 9.5, "HISS": 10.0, "r²SCAN": 8.5}}, {"charge": -2, "net_spin_μB": 0, "structure_in_HSE06": "One O lies between the sites, with 1 Si at 1.62 Å and 1 Ge at 1.80 Å. A 4-fold site of Si is empty, 2.31 Å from the O. Of the host's other atoms, these have drawn together: Ge–Ge from 3.92 to 2.68 Å. Of the host's other atoms, these have drawn apart: Ge–Si from 2.40 to 3.29 Å.", "relaxation_energy_eV": {"HSE06": 0.15, "DD-r²SCAN": 0.14, "HISS": 0.16, "r²SCAN": 0.13}, "phonon_energy_meV": {"HSE06": 15, "DD-r²SCAN": 15, "HISS": 16, "r²SCAN": 15}, "Huang_Rhys_factor": {"HSE06": 10.0, "DD-r²SCAN": 9.5, "HISS": 10.0, "r²SCAN": 8.6}}], "electron_capture": {"reaction": "v_Si–O_i(-1) + e⁻ → v_Si–O_i(-2)", "centre": "repulsive", "energy_released_eV": {"HSE06": 0.23, "DD-r²SCAN": 0.23, "HISS": 0.25, "r²SCAN": 0.08}, "barrier_on_the_curves_eV": {"HSE06": 0.01, "DD-r²SCAN": 0.01, "HISS": 0.01, "r²SCAN": 0.0}, "Marcus's_barrier_eV": {"HSE06": 0.01, "DD-r²SCAN": 0.01, "HISS": 0.01, "r²SCAN": 0.0}, "emitted_light_eV": {"HSE06": 0.08, "DD-r²SCAN": 0.09, "HISS": 0.09}, "absorbed_light_that_frees_the_carrier_eV": {"HSE06": 0.38, "DD-r²SCAN": 0.37, "HISS": 0.42, "r²SCAN": 0.21}, "direct_multiphonon_cross_section_at_300_K_cm²": {"HSE06": 2.4e-16, "DD-r²SCAN": 2.2e-16, "HISS": 2.1e-16, "r²SCAN": 1.3e-16}, "its_range_among_the_hybrids_in_decades": 0.1, "in_HSE06": {"coupling_eV_per_u½Å": 0.0093, "coupling_taken_at": "v_Si–O_i(-2)", "Sommerfeld_factor_at_300_K": 0.045, "coefficient_at_300_K_cm³_per_s": 4.9e-09, "cross_section_cm²": {"150 K": 9.8e-17, "450 K": 3.2e-16}, "its_activation_energy_near_300_K_eV": 0.02}}, "hole_capture": {"reaction": "v_Si–O_i(-2) + h⁺ → v_Si–O_i(-1)", "centre": "attractive", "energy_released_eV": {"HSE06": 0.86, "DD-r²SCAN": 0.87, "HISS": 1.1, "r²SCAN": 0.69}, "barrier_rests_on_an_extended_curve_in": "HSE06, DD-r²SCAN, HISS and r²SCAN", "barrier_on_the_curves_eV": {"HSE06": 1.32, "DD-r²SCAN": 1.42, "HISS": 1.57, "r²SCAN": "0.7 to 1.4, by where the extension begins"}, "Marcus's_barrier_eV": {"HSE06": 0.86, "DD-r²SCAN": 0.93, "HISS": 1.34, "r²SCAN": 0.64}, "emitted_light_eV": {"HSE06": 0.72, "DD-r²SCAN": 0.73, "HISS": 0.93, "r²SCAN": 0.57}, "its_width_at_0_K_eV": {"HSE06": 0.11, "DD-r²SCAN": 0.11, "HISS": 0.12, "r²SCAN": 0.1}, "absorbed_light_that_frees_the_carrier_eV": {"HSE06": 1.01, "DD-r²SCAN": 1.01, "HISS": 1.26}, "doubts_on_the_cross_section": "In HSE06 the capture releases over three times its relaxation energy, where one vibration gives far too little, and other routes usually take over. An attractive centre often captures much faster through its hydrogen-like states.", "direct_multiphonon_cross_section_at_300_K_cm²": {"HSE06": "under 1e-24", "DD-r²SCAN": "under 1e-24", "HISS": "under 1e-24"}, "in_HSE06": {"coupling_eV_per_u½Å": 0.016, "coupling_taken_at": "v_Si–O_i(-1)", "Sommerfeld_factor_at_300_K": 11.0}}, "agreement_between_methods": {"the_level_lies": {"in the gap's upper half": "HSE06, DD-r²SCAN, HISS and r²SCAN"}, "the_lower_barrier_on_the_curves_is": {"the electron's": "HSE06, DD-r²SCAN and HISS"}, "the_electron's_capture_is": {"inverted": "HSE06, DD-r²SCAN and HISS", "not inverted": "r²SCAN"}, "the_hole's_capture_is": {"inverted": "HSE06, DD-r²SCAN, HISS and r²SCAN"}, "range_of_λ_among_the_hybrids_as_percent_of_its_mean": 14}, "atoms_in_HSE06": {"orbital_that_takes_the_carrier": "By Löwdin's projections at x = 0.5 and one k-point, which can make like atoms differ, it has 24% on Ge3 (mostly p) and 23% on Ge2 (mostly p), and 16% on the half of the atoms that is furthest from the defect.", "bonds_and_near_distances_that_change_most_Å_from_-1_to_-2": ["Ge3–Ge4 3.630 → 3.485", "Ge2–Ge4 3.625 → 3.484", "Ge3–Ge1 3.622 → 3.498", "Ge1–Ge4 2.716 → 2.684", "Ge6–Si4 2.424 → 2.393", "Si3–Ge5 2.424 → 2.394", "Ge2–Si3 2.452 → 2.422", "Ge3–Si4 2.451 → 2.422", "Ge3–Si2 2.416 → 2.436"], "shortest_distances_between_a_vacancy's_neighbours_Å": ["Ge–Ge 2.72 → 2.68 (3.92 in the perfect crystal)", "Ge–Ge 3.38 → 3.40 (3.92 in the perfect crystal)", "Ge–Ge 3.63 → 3.48 (3.92 in the perfect crystal)", "Ge–Ge 3.63 → 3.48 (3.92 in the perfect crystal)", "Ge–Ge 3.62 → 3.50 (3.92 in the perfect crystal)", "Ge–Ge 3.62 → 3.50 (3.92 in the perfect crystal)"], "columns": "atom | place at x = 0, in Å from the defect's middle | move to x = 1, in Å | moments at x = 0 and 1, in μB", "nearest_atoms": ["O1 | -0.13 0.80 0.80 | -0.01 0.02 0.02 | 0.01 0.00", "Si1 | 0.32 1.91 1.91 | 0.01 0.01 0.01 | 0.00 0.00", "Ge1 | -1.55 0.01 0.01 | 0.02 -0.01 -0.01 | 0.01 0.00", "Ge2 | 1.44 -1.99 0.40 | -0.13 -0.02 0.00 | 0.21 0.00", "Ge3 | 1.45 0.40 -2.00 | -0.14 -0.01 -0.01 | 0.21 0.00", "Ge4 | -1.35 -1.91 -1.91 | 0.04 0.02 0.02 | 0.02 0.00", "Si2 | 2.90 1.94 -0.83 | -0.05 -0.03 -0.05 | 0.02 0.00", "Si3 | 0.19 -3.49 1.88 | 0.04 -0.05 0.05 | 0.06 0.00", "Si4 | 0.19 1.88 -3.49 | 0.04 0.05 -0.05 | 0.06 0.00", "Ge5 | 1.51 -4.93 3.32 | 0.00 -0.04 0.04 | 0.03 0.00", "Ge6 | 1.51 3.32 -4.93 | 0.00 0.04 -0.04 | 0.03 0.00"]}, "curves_in_HSE06": {"columns": "x | Q in u½Å | the cell's energy in eV above its own minimum, of v_Si–O_i(-1) | of v_Si–O_i(-2). Brackets mark a point that the curve leaves out, as one charge's electrons are changing their state there or before it, and a dash one that wasn't obtained.", "points": ["-4.52 | -11.03 | 2.613 | –", "-3.07 | -7.49 | 1.363 | –", "-1.99 | -4.86 | 0.596 | (1.197)", "-0.96 | -2.35 | 0.141 | 0.559", "0.00 | 0.00 | 0.000 | 0.149", "0.25 | 0.61 | 0.009 | 0.084", "0.50 | 1.22 | 0.037 | 0.038", "0.75 | 1.83 | 0.084 | 0.009", "1.00 | 2.44 | 0.149 | 0.000", "1.96 | 4.79 | 0.554 | 0.144", "2.96 | 7.22 | (1.184) | 0.606", "3.96 | 9.66 | (2.039) | 1.405", "5.00 | 12.21 | – | 2.600"]}, "host_crystal": {"primitive_cell_Å": ["2.7734 -2.7734 0.0000", "-2.7734 0.0000 -2.7734", "2.7734 2.7734 0.0000"], "supercell_matrix": [[3, 6, 3], [3, 0, 3], [3, 0, -3]], "nearest_image_Å": 16.6, "means_over_directions_in_HSE06": {"optical_permittivity": 12.37, "static_permittivity": 12.4}, "masses_of_one_band_and_valley_in_HSE06": {"electron": {"density_of_states": 0.33, "harmonic_mean": 0.26}, "hole": {"density_of_states": 0.46, "harmonic_mean": 0.16}}}, "notes_on_the_results": {"notes_with_values_in_HSE06_unless_they_name_another_method": ["The search for starts, in HSE06 or r²SCAN, met a state well under its own lowest v_Si–O_i(-1), at this charge or another, in which the host had rearranged further or another defect had formed. That state wasn't taken as a start.", "The search for starts, in HSE06 or r²SCAN, met a state well under its own lowest v_Si–O_i(-2), at this charge or another, in which the host had rearranged further or another defect had formed. That state wasn't taken as a start.", "In r²SCAN the range of the hole's barrier includes an extension from a point at which two orbitals seem to mix, which tends to be too high."]}, "run_times": ["HSE06 relaxation and search for lower electronic states in our DFT code, 3 runs (216 atoms): 53 to 76 s each on one H100.", "HSE06 in our DFT code: both charges' relaxations, the points of both curves, and the searches for lower electronic states (216 atoms): 618 s on one H100.", "HSE06 relaxation of the perfect supercell, and band edges in the primitive cell, in our DFT code (216 atoms): 23 s on one H200.", "HSE06 electron–phonon couplings with the band edges in our DFT code (216 atoms): 638 s on one H100.", "DD-r²SCAN in our DFT code: both charges' relaxations, the points of both curves, and the searches for lower electronic states (216 atoms): 970 s on one H100.", "DD-r²SCAN relaxation of the perfect supercell, and band edges in the primitive cell, in our DFT code (216 atoms): 26 s on one H100.", "HISS in our DFT code: both charges' relaxations, the points of both curves, and the searches for lower electronic states (216 atoms): 681 s on one H100.", "HISS relaxation of the perfect supercell, and band edges in the primitive cell, in our DFT code (216 atoms): 33 s on one H100.", "r²SCAN in our DFT code: both charges' relaxations, the points of both curves, and the searches for lower electronic states (216 atoms): 5,163 s on 32 vCPUs (AMD EPYC 9755).", "r²SCAN relaxation of the perfect supercell, and band edges in the primitive cell, in our DFT code (216 atoms): 223 s on 32 vCPUs (Intel Xeon)."]}